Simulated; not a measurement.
{"material": "amorphous SiO₂/largely crystalline HfO₂ with an oxide layer of 75% Sn and 25% Ca", "family": "dipole layers between amorphous silica and largely crystalline hafnia", "design": {"dopant": "Ca", "codopant": "Sn", "share": 75}, "added_cations_1e14_per_cm2": {"Ca": 1.81, "Sn": 5.44}, "method": "Learned potentials made this structure. NEP89 quenched the two films, and PET-MAD relaxed them, and then, with every mass set to 25 u, melted the middle of the stack at 5000 K, held it at 3200 K for 4.5 ps, cooled it to 1400 K in 9 ps and then to 100 K, and relaxed it. r²SCAN at 500 eV (PAW, Γ point, dipole correction) then relaxed it for up to 12 steps, towards 0.12 eV/Å. Atoms tagged 0 stayed where the potentials put them, and those tagged 2 moved as one body. The undoped stacks' and crystalline oxides' values were calculated beforehand in the DFT code, with the same PAW files. A threshold shift is the vacuum step of a blank, which is the same stack with a layer of HfO₂, less this stack's.", "check_against_measurements": "This method missed its check: for six elements, differences between mean shifts were 0.32 V off, where 0.25 was allowed and predicting no change gives 0.44. That supports a large change's direction, and not its size. The other quantities are unchecked. No measured shift was compared for Ca. No measured shift was compared for Sn.", "limits": "There is no silicon channel, gate metal or fixed charge, and the layer was put at the interface by hand. The potentials have no explicit long-range electrostatics. PET-MAD's energies favour large dipoles more than r²SCAN's do, so it probably exaggerates differences between layers. The slab's free faces can set its gap. The melt's height is fixed by an assumed volume for each oxide, which the added thickness mostly repeats.", "note": "This is one small glass. Its step scatters from glass to glass by 0.6 to 1.2 V, depending on the layer, so only the mean of many is a prediction. A state's shares are as the DFT code divides it among the atoms, and another division would give other shares.", "zero_of_the_shifts": "The blank only adds HfO₂ to HfO₂, which should shift nothing, yet its vacuum step lies 0.26 ± 0.05 V from that of the stack with no layer, for an unknown cause. So the zero of these shifts is unsure by about that much, and those from the blank were mostly more negative than the measured ones. This layer's mean shift is negative from the blank and positive from the stack with no layer, so the calculation doesn't show which way it moves a threshold.", "threshold_shift_of_all_cells_V": {"mean": -0.205, "standard_error": 0.081, "cells": 120, "mean_from_the_stack_with_no_layer": 0.043}, "r2SCAN": {"vacuum_step_hafnia_less_silica_eV": -0.988, "slab_gap_eV": 3.311, "highest_filled_state_shares": {"O": 0.95, "Si": 0.0, "Hf": 0.04, "Ca": 0.0, "Sn": 0.0}, "lowest_empty_state_shares": {"O": 0.58, "Si": 0.03, "Hf": 0.04, "Ca": 0.01, "Sn": 0.33}, "threshold_shift_V": -0.841, "largest_force_left_eV_per_angstrom": 0.119, "dopants": {"Ca": {"effective_coordination_number": 4.81, "oxygen_bond_angstrom": 2.394, "share_of_its_oxygens_on_Si": 0.62, "share_of_its_oxygens_on_Hf": 0.54}, "Sn": {"effective_coordination_number": 5.05, "oxygen_bond_angstrom": 2.023, "share_of_its_oxygens_on_Si": 0.28, "share_of_its_oxygens_on_Hf": 0.69}}, "Si_O_Si_bridges": 42, "oxygens_on_one_Si": 12, "O_O_bonds": 0}, "structure_from_the_learned_potentials": {"cell_angstrom": [10.5, 10.5, 29.0], "elements": "O O Si O O Si O O O O Si Si O Si O O Si Si Si O Si O O O Si Si O O O O Si Si O O O O Si O O O O O Si O Si Si O Si O O O O Si O O O O O O O O Si O Si Si Si O O Si O O O O O Hf O O O O O O Hf Hf Hf Hf O Hf Hf O O O O O O O Hf O Hf O O O O O O Hf O Hf Hf O O Hf O Hf O O O O O Hf Hf Hf O O Hf O O O Hf O O O Hf Hf O O Hf O O O O Hf Hf O O Ca Sn O O O O O O O O Sn O Sn O Sn O O Ca Sn O O Sn", "tags": "1001110011011110011100101001010001101000000101000011000101100111111101012112212121111221111122222121122112221122212211111111222211122122121122221111111111111111111111", "positions_angstrom": [[10.209, 5.358, 10.921], [4.109, 6.675, 7.362], [1.584, 4.051, 7.885], [8.798, 8.657, 11.955], [7.544, 5.53, 11.012], [1.221, 4.73, 10.931], [2.352, 7.379, 5.608], [8.678, 5.124, 7.502], [3.766, 2.19, 9.907], [8.154, 3.655, 9.419], [1.629, 8.667, 6.329], [8.904, 5.082, 11.873], [1.666, 7.333, 13.429], [1.358, 9.169, 9.477], [6.816, 7.679, 13.597], [1.655, 8.47, 7.955], [7.398, 9.168, 8.418], [2.534, 7.345, 11.941], [8.396, 7.741, 13.234], [3.812, 7.06, 15.057], [3.836, 0.393, 6.187], [2.869, 3.189, 7.417], [9.152, 8.53, 14.48], [0.127, 3.354, 7.721], [2.313, 6.504, 14.843], [7.943, 5.652, 6.138], [7.91, 9.407, 5.318], [9.025, 0.822, 11.59], [6.96, 10.434, 7.498], [1.977, 8.302, 10.742], [5.672, 6.67, 7.782], [6.789, 10.482, 5.877], [5.194, 10.15, 5.637], [2.027, 0.141, 9.377], [2.326, 4.906, 14.811], [5.534, 3.272, 6.543], [9.026, 9.852, 10.876], [0.074, 8.82, 5.841], [6.182, 8.06, 8.477], [6.534, 6.389, 6.45], [7.602, 4.289, 5.266], [2.514, 9.981, 5.935], [3.943, 3.288, 6.187], [4.393, 10.198, 10.382], [9.007, 8.393, 6.044], [4.394, 0.251, 11.943], [3.984, 0.674, 7.792], [2.973, 6.073, 6.356], [8.116, 2.613, 7.169], [3.692, 1.853, 5.433], [1.108, 3.43, 11.829], [1.715, 4.362, 9.449], [9.042, 3.619, 8.016], [3.614, 4.779, 5.533], [7.008, 1.477, 5.233], [3.733, 3.464, 12.35], [8.846, 6.849, 5.491], [2.322, 5.815, 11.448], [8.884, 3.514, 12.319], [8.65, 8.45, 7.642], [5.913, 5.393, 8.75], [3.557, 0.668, 9.345], [0.852, 2.348, 16.723], [9.148, 1.954, 12.82], [4.6, 2.765, 11.183], [6.873, 4.602, 9.842], [10.325, 9.481, 9.946], [5.697, 3.856, 10.689], [7.038, 2.917, 6.002], [7.762, 9.738, 9.863], [1.665, 5.462, 7.107], [4.99, 9.925, 13.154], [0.448, 5.984, 23.761], [5.619, 0.703, 18.468], [2.708, 4.277, 19.613], [8.088, 7.725, 21.752], [5.367, 0.73, 21.947], [0.079, 9.968, 16.4], [8.132, 2.473, 23.707], [3.759, 9.5, 20.057], [0.442, 2.484, 23.766], [5.211, 9.241, 17.939], [2.794, 7.657, 19.675], [2.732, 3.643, 16.369], [5.12, 8.415, 14.328], [0.44, 9.486, 23.767], [6.84, 4.224, 23.334], [7.945, 4.25, 19.577], [9.238, 7.682, 18.029], [6.878, 1.994, 16.454], [9.218, 9.432, 20.12], [9.316, 6.033, 20.073], [8.088, 4.222, 21.749], [8.132, 9.47, 23.713], [5.367, 4.229, 21.944], [1.59, 7.735, 23.338], [0.117, 0.732, 21.95], [3.023, 0.908, 19.423], [2.838, 7.741, 21.751], [1.516, 5.943, 19.973], [1.139, 8.061, 18.675], [8.088, 0.721, 21.754], [5.367, 7.733, 21.946], [6.658, 9.35, 19.635], [2.014, 0.593, 16.398], [0.115, 7.734, 21.951], [4.252, 2.48, 22.233], [6.838, 7.725, 23.337], [4.078, 4.423, 18.037], [4.081, 2.55, 20.066], [1.588, 0.734, 23.341], [8.137, 5.969, 23.707], [9.503, 2.479, 22.236], [4.022, 7.479, 18.105], [5.691, 2.478, 23.761], [2.883, 9.486, 23.712], [3.302, 2.018, 17.621], [9.208, 2.363, 20.082], [5.441, 2.678, 17.852], [7.851, 7.68, 19.587], [0.154, 6.079, 18.494], [6.768, 2.585, 19.561], [2.86, 0.708, 12.219], [7.531, 0.707, 19.667], [2.839, 4.232, 21.748], [2.888, 5.984, 23.702], [2.886, 2.488, 23.71], [9.505, 5.978, 22.235], [1.56, 2.632, 19.747], [9.545, 4.241, 18.267], [1.163, 7.049, 15.882], [9.501, 9.481, 22.239], [6.837, 0.724, 23.338], [3.303, 10.061, 17.577], [5.695, 5.978, 23.758], [4.255, 5.981, 22.23], [7.969, 1.677, 13.962], [0.117, 4.229, 21.95], [4.054, 5.957, 20.13], [1.081, 0.472, 18.649], [1.593, 4.232, 23.336], [4.251, 9.482, 22.237], [5.69, 9.478, 23.765], [2.838, 0.738, 21.755], [8.06, 0.156, 15.82], [5.393, 5.961, 18.471], [1.612, 4.734, 17.776], [6.528, 7.534, 17.946], [5.407, 1.546, 11.878], [6.556, 4.537, 13.757], [5.8, 9.358, 15.98], [6.787, 5.95, 19.991], [0.088, 1.679, 13.521], [4.058, 7.5, 12.403], [10.222, 9.481, 18.365], [8.965, 6.225, 13.043], [0.576, 8.69, 14.91], [2.141, 9.842, 14.798], [2.011, 2.258, 13.088], [6.646, 4.455, 17.915], [8.809, 0.566, 18.067], [5.066, 5.425, 12.519], [10.488, 2.382, 18.515], [4.781, 3.368, 15.884], [2.6, 2.06, 14.972], [6.501, 2.995, 14.815]]}, "structure_after_r2SCAN": {"cell_angstrom": [10.5, 10.5, 29.0], "elements": "O O Si O O Si O O O O Si Si O Si O O Si Si Si O Si O O O Si Si O O O O Si Si O O O O Si O O O O O Si O Si Si O Si O O O O Si O O O O O O O O Si O Si Si Si O O Si O O O O O Hf O O O O O O Hf Hf Hf Hf O Hf Hf O O O O O O O Hf O Hf O O O O O O Hf O Hf Hf O O Hf O Hf O O O O O Hf Hf Hf O O Hf O O O Hf O O O Hf Hf O O Hf O O O O Hf Hf O O Ca Sn O O O O O O O O Sn O Sn O Sn O O Ca Sn O O Sn", "tags": "1001110011011110011100101001010001101000000101000011000101100111111101012112212121111221111122222121122112221122212211111111222211122122121122221111111111111111111111", "positions_angstrom": [[10.371, 5.299, 10.928], [4.109, 6.675, 7.362], [1.584, 4.051, 7.885], [8.864, 8.563, 11.912], [7.722, 5.532, 10.948], [1.358, 4.646, 10.922], [2.352, 7.379, 5.608], [8.678, 5.124, 7.502], [3.857, 2.135, 9.9], [8.158, 3.632, 9.408], [1.629, 8.667, 6.329], [9.029, 5.008, 11.827], [1.823, 7.216, 13.34], [1.428, 9.105, 9.477], [7.0, 7.557, 13.633], [1.655, 8.47, 7.955], [7.398, 9.168, 8.418], [2.696, 7.246, 11.846], [8.556, 7.625, 13.202], [4.048, 6.854, 14.872], [3.836, 0.393, 6.187], [2.869, 3.189, 7.417], [9.397, 8.423, 14.387], [0.127, 3.354, 7.721], [2.515, 6.364, 14.713], [7.943, 5.652, 6.138], [7.91, 9.407, 5.318], [9.192, 0.738, 11.469], [6.96, 10.434, 7.498], [2.069, 8.165, 10.672], [5.672, 6.67, 7.782], [6.789, 10.482, 5.877], [5.194, 10.15, 5.637], [2.117, 0.071, 9.466], [2.589, 4.777, 14.525], [5.534, 3.272, 6.543], [9.1, 9.748, 10.831], [0.074, 8.82, 5.841], [6.182, 8.06, 8.477], [6.534, 6.389, 6.45], [7.602, 4.289, 5.266], [2.514, 9.981, 5.935], [3.943, 3.288, 6.187], [4.6, 10.129, 10.235], [9.007, 8.393, 6.044], [4.692, 0.141, 11.799], [3.984, 0.674, 7.792], [2.973, 6.073, 6.356], [8.116, 2.613, 7.169], [3.692, 1.853, 5.433], [1.276, 3.28, 11.722], [1.812, 4.358, 9.423], [9.042, 3.619, 8.016], [3.614, 4.779, 5.533], [7.008, 1.477, 5.233], [3.865, 3.263, 12.34], [8.846, 6.849, 5.491], [2.506, 5.679, 11.464], [9.084, 3.42, 12.226], [8.65, 8.45, 7.642], [5.913, 5.393, 8.75], [3.639, 0.613, 9.347], [1.178, 2.259, 16.441], [9.37, 1.854, 12.674], [4.764, 2.709, 11.121], [6.914, 4.64, 9.848], [10.395, 9.366, 9.921], [5.753, 3.903, 10.71], [7.038, 2.917, 6.002], [7.808, 9.701, 9.86], [1.665, 5.462, 7.107], [5.419, 9.805, 12.924], [0.795, 5.93, 23.446], [5.941, 0.652, 18.234], [3.032, 4.213, 19.315], [8.435, 7.671, 21.438], [5.715, 0.676, 21.633], [0.387, 9.918, 16.138], [8.48, 2.419, 23.392], [4.13, 9.423, 19.761], [0.79, 2.43, 23.452], [5.53, 9.19, 17.74], [3.119, 7.599, 19.371], [3.025, 3.508, 16.108], [5.291, 8.358, 14.177], [0.788, 9.432, 23.453], [7.188, 4.17, 23.019], [8.29, 4.207, 19.266], [9.565, 7.648, 17.706], [7.178, 1.933, 16.243], [9.556, 9.386, 19.821], [9.66, 5.987, 19.732], [8.435, 4.168, 21.434], [8.48, 9.416, 23.398], [5.714, 4.175, 21.629], [1.937, 7.681, 23.024], [0.465, 0.678, 21.636], [3.345, 0.846, 19.154], [3.185, 7.687, 21.437], [1.855, 5.89, 19.627], [1.462, 8.028, 18.4], [8.435, 0.667, 21.44], [5.714, 7.678, 21.631], [7.016, 9.296, 19.361], [2.345, 0.466, 16.172], [0.463, 7.68, 21.637], [4.599, 2.426, 21.919], [7.186, 7.671, 23.022], [4.408, 4.343, 17.747], [4.415, 2.497, 19.754], [1.935, 0.68, 23.027], [8.484, 5.915, 23.393], [9.851, 2.425, 21.921], [4.341, 7.404, 17.797], [6.038, 2.424, 23.446], [3.231, 9.432, 23.397], [3.634, 1.93, 17.346], [9.535, 2.32, 19.781], [5.759, 2.616, 17.612], [8.195, 7.615, 19.282], [0.504, 6.03, 18.132], [7.101, 2.552, 19.277], [3.143, 0.492, 12.158], [7.86, 0.668, 19.389], [3.186, 4.178, 21.433], [3.236, 5.93, 23.388], [3.233, 2.433, 23.395], [9.853, 5.924, 21.92], [1.876, 2.579, 19.438], [9.886, 4.179, 17.952], [1.374, 6.883, 15.774], [9.849, 9.427, 21.924], [7.184, 0.67, 23.024], [3.622, 9.981, 17.37], [6.042, 5.924, 23.443], [4.603, 5.927, 21.915], [8.208, 1.564, 13.813], [0.465, 4.175, 21.635], [4.394, 5.9, 19.818], [1.416, 0.411, 18.357], [1.94, 4.178, 23.022], [4.598, 9.428, 21.922], [6.038, 9.423, 23.45], [3.186, 0.684, 21.44], [8.307, 0.048, 15.601], [5.718, 5.898, 18.166], [1.95, 4.658, 17.458], [6.847, 7.485, 17.667], [5.636, 1.487, 11.716], [6.797, 4.444, 13.508], [6.014, 9.342, 15.771], [7.124, 5.889, 19.682], [0.308, 1.498, 13.36], [4.206, 7.448, 12.307], [10.546, 9.43, 18.092], [9.141, 6.119, 13.028], [0.834, 8.55, 14.746], [2.501, 9.584, 14.671], [2.213, 2.057, 12.908], [6.973, 4.406, 17.602], [9.152, 0.543, 17.793], [4.848, 5.216, 12.92], [10.795, 2.31, 18.211], [5.066, 3.291, 15.573], [2.906, 1.883, 14.748], [6.813, 2.92, 14.595]]}, "run_times": ["melt and quench of 2 cells with the learned potential PET-MAD, 64 runs (166 atoms): 2,030 to 5,473 s each on 4 vCPUs (AMD EPYC, Intel Xeon).", "r²SCAN relaxation, 126 runs (166 atoms): 122 to 878 s each on 16 vCPUs (AMD EPYC, Intel Xeon).", "HSE06 single point, 4 runs (166 atoms): 543 to 712 s each on 16 vCPUs (AMD EPYC, Intel Xeon)."]}